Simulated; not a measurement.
{"material": "amorphous SiO₂/largely crystalline HfO₂ with an oxide layer of 75% Al and 25% Ac", "family": "dipole layers between amorphous silica and largely crystalline hafnia", "design": {"dopant": "Ac", "codopant": "Al", "share": 75}, "added_cations_1e14_per_cm2": {"Ac": 1.81, "Al": 5.44}, "method": "Learned potentials made this structure. NEP89 quenched the two films, and PET-MAD relaxed them, and then, with every mass set to 25 u, melted the middle of the stack at 5000 K, held it at 3200 K for 4.5 ps, cooled it to 1400 K in 9 ps and then to 100 K, and relaxed it. r²SCAN at 500 eV (PAW, Γ point, dipole correction) then relaxed it for up to 12 steps, towards 0.12 eV/Å. Atoms tagged 0 stayed where the potentials put them, and those tagged 2 moved as one body. The undoped stacks' and crystalline oxides' values were calculated beforehand in the DFT code, with the same PAW files. A threshold shift is the vacuum step of a blank, which is the same stack with a layer of HfO₂, less this stack's.", "check_against_measurements": "This method missed its check: for six elements, differences between mean shifts were 0.32 V off, where 0.25 was allowed and predicting no change gives 0.44. That supports a large change's direction, and not its size. The other quantities are unchecked. No measured shift was compared for Ac. Measured with Al alone, in other stacks: +40 mV for each 10¹⁴/cm² (Suarez-Segovia et al., IEEE Electron Device Letters), and +0.12 V for 0.56 nm of its oxide (Zheng et al., IEEE Transactions on Electron Devices, 2022).", "limits": "There is no silicon channel, gate metal or fixed charge, and the layer was put at the interface by hand. The potentials have no explicit long-range electrostatics. PET-MAD's energies favour large dipoles more than r²SCAN's do, so it probably exaggerates differences between layers. The slab's free faces can set its gap. The melt's height is fixed by an assumed volume for each oxide, which the added thickness mostly repeats.", "note": "This is one small glass. Its step scatters from glass to glass by 0.6 to 1.2 V, depending on the layer, so only the mean of many is a prediction. A state's shares are as the DFT code divides it among the atoms, and another division would give other shares.", "zero_of_the_shifts": "The blank only adds HfO₂ to HfO₂, which should shift nothing, yet its vacuum step lies 0.26 ± 0.05 V from that of the stack with no layer, for an unknown cause. So the zero of these shifts is unsure by about that much, and those from the blank were mostly more negative than the measured ones. This layer's mean shift is negative from the blank and positive from the stack with no layer, so the calculation doesn't show which way it moves a threshold.", "threshold_shift_of_all_cells_V": {"mean": -0.082, "standard_error": 0.082, "cells": 128, "mean_from_the_stack_with_no_layer": 0.183}, "r2SCAN": {"vacuum_step_hafnia_less_silica_eV": 0.242, "slab_gap_eV": 3.88, "highest_filled_state_shares": {"O": 0.93, "Si": 0.0, "Hf": 0.03, "Al": 0.0, "Ac": 0.03}, "lowest_empty_state_shares": {"O": 0.69, "Si": 0.29, "Hf": 0.0, "Al": 0.02, "Ac": 0.0}, "threshold_shift_V": -1.919, "largest_force_left_eV_per_angstrom": 0.085, "dopants": {"Ac": {"effective_coordination_number": 5.93, "oxygen_bond_angstrom": 2.533, "share_of_its_oxygens_on_Si": 0.18, "share_of_its_oxygens_on_Hf": 0.82}, "Al": {"effective_coordination_number": 4.23, "oxygen_bond_angstrom": 1.808, "share_of_its_oxygens_on_Si": 0.48, "share_of_its_oxygens_on_Hf": 0.48}}, "Si_O_Si_bridges": 44, "oxygens_on_one_Si": 8, "O_O_bonds": 0}, "structure_from_the_learned_potentials": {"cell_angstrom": [10.5, 10.5, 29.0], "elements": "O O O O Si O O Si Si Si O O Si O O O O Si Si O O O O O Si Si O Si O O O O O Si Si Si O Si Si Si Si O O O O O O Si O O O O O O O O O O Si Si Si O O Si O O Si O O O Si O O O Hf O O Hf O O O Hf O O Hf O Hf Hf O O O O Hf Hf Hf O O O Hf Hf O O O O O O O Hf Hf Hf Hf O O Hf Hf O O O O Hf O O Hf Hf O Hf O Hf O O O Hf O O O O O O Hf O O O O O O O Al O O Al O O Ac Ac O O O O Al Al O Al Al O", "tags": "01001011111001110110111010011010100000000111001001101010000100000110111021211212122221222112111221122222221111111222111112112112121212122222121111111111111111111111", "positions_angstrom": [[6.782, 2.084, 7.591], [9.504, 8.15, 10.749], [2.41, 1.189, 8.388], [6.141, 0.869, 5.351], [1.007, 5.716, 12.21], [6.708, 7.78, 6.62], [5.947, 8.55, 14.322], [10.376, 0.713, 11.683], [9.991, 5.02, 9.811], [5.304, 7.098, 13.889], [0.174, 4.345, 12.843], [4.824, 8.987, 5.472], [7.979, 6.825, 7.038], [6.206, 10.258, 12.21], [4.815, 6.257, 9.763], [0.73, 5.669, 10.629], [10.348, 5.186, 8.273], [2.45, 0.438, 9.856], [8.371, 7.334, 9.941], [9.706, 1.882, 7.994], [1.412, 0.99, 11.074], [8.446, 8.457, 13.176], [8.616, 5.761, 10.206], [5.014, 4.557, 7.788], [5.257, 10.371, 10.965], [10.426, 5.354, 6.658], [1.465, 5.712, 6.206], [9.354, 3.499, 12.093], [2.114, 9.412, 9.458], [2.702, 5.34, 8.484], [9.708, 3.57, 10.501], [10.083, 3.88, 6.101], [9.799, 1.985, 12.528], [9.359, 0.531, 8.828], [7.016, 2.098, 5.978], [4.957, 0.007, 6.08], [5.346, 5.989, 5.53], [6.513, 0.741, 8.448], [1.21, 9.049, 8.112], [5.143, 7.518, 6.139], [9.977, 2.309, 6.447], [6.927, 7.68, 10.488], [0.026, 9.799, 12.438], [2.587, 5.401, 12.419], [9.336, 6.486, 6.162], [7.905, 10.429, 8.467], [3.707, 0.636, 10.946], [2.366, 6.455, 7.357], [0.948, 1.643, 6.112], [4.765, 8.913, 10.414], [5.975, 0.915, 9.937], [7.331, 5.355, 7.227], [2.103, 9.468, 15.757], [8.602, 1.874, 5.638], [3.817, 3.944, 10.397], [1.222, 7.476, 7.902], [6.362, 3.542, 5.578], [3.753, 7.246, 7.003], [2.174, 0.802, 6.792], [5.359, 7.426, 10.733], [5.979, 4.816, 6.508], [10.334, 9.829, 8.387], [5.356, 10.391, 7.677], [4.13, 4.898, 9.105], [1.809, 9.721, 6.764], [2.643, 2.879, 12.63], [3.592, 4.099, 12.049], [3.577, 0.885, 5.972], [9.403, 0.707, 10.412], [5.008, 4.039, 12.763], [9.793, 8.325, 12.349], [8.545, 7.534, 8.357], [7.645, 5.584, 21.822], [7.813, 6.718, 17.898], [2.393, 6.703, 22.119], [2.396, 7.411, 19.838], [0.599, 4.449, 17.679], [9.395, 1.451, 22.12], [9.436, 6.846, 19.997], [7.643, 8.11, 21.63], [0.347, 7.095, 12.802], [4.143, 4.119, 23.219], [4.135, 2.862, 21.636], [5.894, 8.075, 23.582], [2.393, 1.454, 22.12], [6.18, 5.829, 14.399], [5.895, 6.701, 22.114], [4.143, 9.368, 23.217], [2.396, 5.269, 23.649], [0.506, 2.05, 18.122], [5.094, 10.452, 16.35], [0.64, 8.109, 21.633], [7.588, 7.918, 19.498], [3.997, 9.396, 15.125], [4.094, 3.512, 19.417], [5.897, 5.267, 23.642], [0.642, 2.86, 21.638], [9.111, 9.248, 19.168], [5.641, 0.486, 18.187], [5.894, 1.452, 22.119], [9.394, 2.824, 23.59], [2.391, 8.076, 23.588], [5.894, 0.016, 23.645], [2.395, 0.018, 23.646], [4.143, 0.337, 21.827], [7.643, 2.859, 21.635], [6.017, 4.147, 19.335], [9.435, 5.526, 18.3], [7.674, 2.951, 19.453], [0.771, 3.366, 19.671], [4.287, 8.082, 19.339], [9.946, 0.339, 16.27], [4.29, 7.309, 17.56], [0.643, 9.365, 23.217], [7.644, 9.364, 23.215], [9.394, 0.014, 23.647], [4.202, 1.967, 18.112], [0.981, 9.972, 18.665], [5.855, 6.911, 20.021], [9.633, 0.445, 18.292], [0.359, 7.036, 17.818], [7.644, 0.335, 21.828], [2.448, 0.844, 18.216], [8.254, 1.893, 15.652], [9.393, 8.073, 23.585], [0.543, 8.153, 19.44], [3.888, 4.561, 17.67], [7.645, 4.118, 23.215], [6.131, 1.575, 19.929], [9.393, 5.267, 23.644], [7.722, 0.498, 14.473], [0.644, 4.116, 23.222], [2.328, 1.834, 19.958], [5.893, 2.827, 23.587], [3.814, 9.986, 18.815], [0.644, 0.333, 21.827], [0.646, 5.582, 21.828], [2.392, 2.826, 23.592], [9.396, 6.7, 22.115], [4.135, 8.112, 21.633], [9.266, 1.589, 19.964], [4.143, 5.586, 21.828], [3.891, 7.266, 14.695], [7.686, 1.308, 17.653], [1.31, 1.215, 13.857], [6.222, 9.238, 18.96], [0.882, 3.066, 16.55], [7.96, 3.975, 12.634], [2.366, 4.455, 19.863], [6.514, 4.207, 13.654], [8.165, 3.997, 17.659], [2.004, 1.586, 16.352], [6.08, 5.214, 17.014], [2.386, 6.112, 16.606], [9.417, 4.238, 19.857], [5.109, 7.023, 12.273], [6.91, 3.313, 15.13], [1.762, 4.053, 15.263], [1.044, 3.053, 14.0], [2.703, 1.087, 12.698], [3.698, 10.46, 13.531], [7.159, 9.628, 13.555], [1.064, 0.36, 15.454], [10.093, 2.781, 15.261]]}, "structure_after_r2SCAN": {"cell_angstrom": [10.5, 10.5, 29.0], "elements": "O O O O Si O O Si Si Si O O Si O O O O Si Si O O O O O Si Si O Si O O O O O Si Si Si O Si Si Si Si O O O O O O Si O O O O O O O O O O Si Si Si O O Si O O Si O O O Si O O O Hf O O Hf O O O Hf O O Hf O Hf Hf O O O O Hf Hf Hf O O O Hf Hf O O O O O O O Hf Hf Hf Hf O O Hf Hf O O O O Hf O O Hf Hf O Hf O Hf O O O Hf O O O O O O Hf O O O O O O O Al O O Al O O Ac Ac O O O O Al Al O Al Al O", "tags": "01001011111001110110111010011010100000000111001001101010000100000110111021211212122221222112111221122222221111111222111112112112121212122222121111111111111111111111", "positions_angstrom": [[6.782, 2.084, 7.591], [9.574, 8.13, 10.705], [2.41, 1.189, 8.388], [6.141, 0.869, 5.351], [1.097, 5.711, 12.154], [6.708, 7.78, 6.62], [6.068, 8.538, 14.23], [10.438, 0.711, 11.67], [10.033, 5.014, 9.81], [5.39, 7.108, 13.789], [0.272, 4.338, 12.755], [4.824, 8.987, 5.472], [7.979, 6.825, 7.038], [6.312, 10.213, 12.127], [4.823, 6.274, 9.704], [0.781, 5.689, 10.578], [10.348, 5.186, 8.273], [2.471, 0.424, 9.842], [8.416, 7.316, 9.942], [9.706, 1.882, 7.994], [1.44, 1.007, 11.008], [8.54, 8.427, 13.123], [8.654, 5.745, 10.205], [5.014, 4.557, 7.788], [5.298, 10.358, 10.944], [10.426, 5.354, 6.658], [1.465, 5.712, 6.206], [9.441, 3.495, 12.045], [2.136, 9.399, 9.438], [2.702, 5.34, 8.484], [9.794, 3.546, 10.45], [10.083, 3.88, 6.101], [9.852, 1.986, 12.494], [9.359, 0.531, 8.828], [7.016, 2.098, 5.978], [4.957, 0.007, 6.08], [5.346, 5.989, 5.53], [6.513, 0.741, 8.448], [1.21, 9.049, 8.112], [5.143, 7.518, 6.139], [9.977, 2.309, 6.447], [6.968, 7.671, 10.456], [0.119, 9.776, 12.372], [2.676, 5.392, 12.324], [9.336, 6.486, 6.162], [7.905, 10.429, 8.467], [3.736, 0.605, 10.916], [2.366, 6.455, 7.357], [0.948, 1.643, 6.112], [4.817, 8.924, 10.322], [5.976, 0.946, 9.925], [7.331, 5.355, 7.227], [2.272, 9.498, 15.691], [8.602, 1.874, 5.638], [3.864, 3.911, 10.354], [1.222, 7.476, 7.902], [6.362, 3.542, 5.578], [3.753, 7.246, 7.003], [2.174, 0.802, 6.792], [5.394, 7.436, 10.666], [5.979, 4.816, 6.508], [10.334, 9.829, 8.387], [5.356, 10.391, 7.677], [4.13, 4.898, 9.105], [1.809, 9.721, 6.764], [2.732, 2.854, 12.558], [3.672, 4.085, 12.008], [3.577, 0.885, 5.972], [9.431, 0.692, 10.411], [5.1, 4.02, 12.685], [9.885, 8.31, 12.302], [8.545, 7.534, 8.357], [7.878, 5.675, 21.617], [8.064, 6.841, 17.696], [2.626, 6.794, 21.913], [2.631, 7.506, 19.572], [0.803, 4.532, 17.504], [9.628, 1.542, 21.914], [9.661, 6.934, 19.804], [7.876, 8.201, 21.424], [0.445, 7.09, 12.745], [4.376, 4.21, 23.013], [4.368, 2.953, 21.43], [6.127, 8.166, 23.376], [2.626, 1.545, 21.915], [6.3, 5.846, 14.243], [6.129, 6.792, 21.908], [4.376, 9.459, 23.011], [2.629, 5.36, 23.443], [0.723, 2.135, 17.936], [5.292, 10.535, 16.174], [0.874, 8.2, 21.427], [7.814, 8.02, 19.302], [4.16, 9.395, 15.078], [4.312, 3.586, 19.246], [6.13, 5.358, 23.437], [0.875, 2.951, 21.432], [9.346, 9.339, 19.013], [5.858, 0.588, 18.013], [6.128, 1.543, 21.913], [9.628, 2.915, 23.385], [2.624, 8.167, 23.383], [6.127, 0.107, 23.44], [2.628, 0.109, 23.441], [4.376, 0.428, 21.621], [7.876, 2.95, 21.429], [6.243, 4.223, 19.172], [9.649, 5.623, 18.119], [7.903, 3.055, 19.265], [0.993, 3.461, 19.484], [4.529, 8.188, 19.122], [10.109, 0.387, 16.11], [4.539, 7.494, 17.305], [0.877, 9.456, 23.012], [7.878, 9.455, 23.01], [9.628, 0.105, 23.441], [4.415, 2.064, 17.903], [1.204, 10.068, 18.484], [6.085, 7.0, 19.798], [9.857, 0.523, 18.14], [0.53, 7.147, 17.624], [7.878, 0.426, 21.623], [2.681, 0.93, 18.025], [8.429, 1.913, 15.503], [9.626, 8.164, 23.379], [0.763, 8.249, 19.243], [4.117, 4.679, 17.549], [7.879, 4.209, 23.01], [6.349, 1.663, 19.737], [9.626, 5.358, 23.439], [7.879, 0.506, 14.331], [0.878, 4.207, 23.016], [2.554, 1.931, 19.757], [6.126, 2.918, 23.381], [4.046, 10.099, 18.661], [0.878, 0.424, 21.622], [0.879, 5.673, 21.623], [2.626, 2.917, 23.386], [9.629, 6.792, 21.91], [4.368, 8.203, 21.427], [9.497, 1.685, 19.772], [4.376, 5.677, 21.622], [3.978, 7.279, 14.563], [7.896, 1.381, 17.477], [1.386, 1.183, 13.722], [6.452, 9.33, 18.742], [1.066, 3.136, 16.394], [8.045, 4.013, 12.525], [2.582, 4.542, 19.691], [6.615, 4.209, 13.564], [8.389, 4.085, 17.479], [2.18, 1.639, 16.152], [6.293, 5.35, 16.886], [2.558, 6.187, 16.528], [9.633, 4.335, 19.682], [5.132, 7.033, 12.188], [7.056, 3.307, 14.998], [1.931, 4.09, 15.092], [1.188, 3.045, 13.896], [2.816, 1.062, 12.649], [3.818, 10.435, 13.453], [7.273, 9.621, 13.491], [1.224, 0.366, 15.347], [10.25, 2.839, 15.123]]}, "run_times": ["melt and quench of 2 cells with the learned potential PET-MAD, 64 runs (164 atoms): 2,962 to 7,570 s each on 4 vCPUs (AMD EPYC).", "r²SCAN relaxation, 128 runs (164 atoms): 256 to 1,338 s each on 16 vCPUs (AMD EPYC, Intel Xeon).", "HSE06 single point, 4 runs (164 atoms): 573 to 1,251 s each on 16 vCPUs (AMD EPYC, Intel Xeon)."]}